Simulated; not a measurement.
{"formula": "MgMnSc2O6", "space_group": "R-3", "property": "effective masses", "method": {"name": "r²SCAN+U without spin–orbit coupling or phonons, as the bare bands' conductivity masses, averaged over each edge's carriers at 300 K", "program": "The DFT code and BoltzTraP2 26.3.1"}, "notes": ["A carrier's mass is the harmonic mean over directions.", "The distance to the next band is the least at one k-point, among the states within 0.1 eV of the edge.", "A density-of-states mass is that of one band with both spins which would hold as many carriers.", "The moments are held in their order, which a real crystal may have lost at 300 K. Another order, even of nearly the same energy, can halve or double a heavy mass.", "These masses can depend strongly on the U, and with the same U two codes differed by a quarter in one of our tests. Real carriers in such a crystal may hop as small polarons, which are left out.", "Coordinates of k are in the reciprocal axes of the conventional cell.", "The remaining notes are on the crystal's structure and ground state.", "In our tests on oxides, the gap in r²SCAN with a U missed measured ones by 0.5 eV on average, and was about as often too wide as too narrow.", "r²SCAN+U can choose the wrong magnetic order, or give one to a crystal that really has none."], "caution": "Some of these results are doubtful; see the notes after them.", "values": {"electron_mass_mₑ": 4.2, "electron_masses_by_direction_mₑ": {"in the ab plane": 9.8, "along c": 1.9}, "electron_density_of_states_mass_mₑ": 9.7, "effective_density_of_conduction_states_at_300_K_per_cm3": 7.5e+20, "conduction_bottom_at": "zone-boundary point k = (0, 0.5, 1)", "distance_to_the_next_conduction_band_of_its_spin_eV": 0.0, "distance_to_the_conduction_bottom_of_the_other_spin_eV": 0.57, "hole_mass_mₑ": 3.2, "hole_masses_by_direction_mₑ": {"in the ab plane": 5.7, "along c": 1.7}, "hole_density_of_states_mass_mₑ": 3.6, "effective_density_of_valence_states_at_300_K_per_cm3": 1.7e+20, "valence_top_at": "Γ", "distance_to_the_next_valence_band_of_its_spin_eV": 0.21, "distance_to_the_valence_top_of_the_other_spin_eV": 0.04}, "structure": {"cell": {"a": 5.269, "c": 13.18}, "sites": [["Mg", "3a", 0, 0, 0], ["Mn", "3b", 0, 0, 0.5], ["Sc", "6c", 0, 0, 0.2855], ["O", "18f", 0.0295, 0.2997, 0.5878]], "relaxed_in": "r²SCAN+U (U = 1.7 eV on Mn)", "starting_structure": "a calculated one from the Alexandria database"}, "ground_state": {"method": "r²SCAN+U", "program": "dft", "energy_above_hull_meV_per_atom": 92, "magnetic_order": "ferromagnetic"}, "notes_on_the_results": {"on_the_method": {"known_error": "We have no test on magnets or on bands as narrow as its electrons' and holes', whose masses depend strongly on the functional and the U, and whose real carriers often hop as small polarons."}}, "run_times": {"this_property": ["r²SCAN+U single point with band energies, 5 runs (10 atoms, 8×8×8 k-mesh, spin-polarised): from 12 s (bands at 90 k-points) to 19 s (bands at 320 k-points) on 16 vCPUs (AMD EPYC), summing to 81 s.", "BoltzTraP2, band interpolation and Boltzmann transport (10 atoms, 8 bands, 611 irreducible k-points): 15 s on 4 vCPUs (AMD EPYC).", "Together these used 23 vCPU-minutes."]}}